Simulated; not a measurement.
{"formula": "Y3Ir2Ga7", "space_group": "Cmmm", "property": "electric field gradients and quadrupole couplings", "method": {"name": "r²SCAN", "program": "our DFT code", "known_error": "These runs use's own PAW data, which differ from the ground state's."}, "notes": ["The gradients are for atoms at rest. Vzz is the tensor's principal value of largest size. A coupling is the size of eQVzz/h, for the isotope's tabulated quadrupole moment Q (Stone, IAEA, INDC(NDS)-0833, 2021). A site's number counts its element's sites in the structure's order.", "Spin–orbit coupling is left out, which can move the gradients at and beside Ir. In our tests it moved some heavy elements' by next to nothing, and Bi's in Bi₂Se₃ by over half."], "structure": {"cell": {"a": 4.184, "b": 26.348, "c": 4.206}, "sites": [["Y", "2a", 0, 0, 0], ["Y", "4j", 0, 0.3192, 0.5], ["Ir", "4i", 0, 0.1308, 0], ["Ga", "2c", 0.5, 0, 0.5], ["Ga", "4i", 0, 0.2237, 0], ["Ga", "4i", 0, 0.4178, 0], ["Ga", "4j", 0, 0.0824, 0.5]], "relaxed_in": "r²SCAN", "starting_structure": "a calculated one from the Alexandria database"}, "values": {"sites": {"Y1": {"Vzz_1e21_V_per_m2": -0.08, "asymmetry": 0.56}, "Y2": {"Vzz_1e21_V_per_m2": 3.53, "asymmetry": 0.01}, "Ir": {"Vzz_1e21_V_per_m2": -12.2, "asymmetry": 0.44, "Vzz_axis": "along b (towards a neighbouring Ga)", "isotope": "191Ir", "quadrupole_coupling_size_MHz": 240, "highest_NQR_line_MHz": 124}, "Ga1": {"Vzz_1e21_V_per_m2": 7.33, "asymmetry": 0.05, "isotope": "69Ga", "quadrupole_coupling_size_MHz": 30.3, "highest_NQR_line_MHz": 15.2}, "Ga2": {"Vzz_1e21_V_per_m2": -7.48, "asymmetry": 0.44, "isotope": "69Ga", "quadrupole_coupling_size_MHz": 30.9, "highest_NQR_line_MHz": 16.0}, "Ga3": {"Vzz_1e21_V_per_m2": 12.8, "asymmetry": 0.54, "isotope": "69Ga", "quadrupole_coupling_size_MHz": 52.8, "highest_NQR_line_MHz": 27.6}, "Ga4": {"Vzz_1e21_V_per_m2": 13.3, "asymmetry": 0.65, "isotope": "69Ga", "quadrupole_coupling_size_MHz": 55.0, "highest_NQR_line_MHz": 29.4}}}, "ground_state": {"method": "r²SCAN", "program": "our DFT code", "energy_above_hull_meV_per_atom": 47, "magnetic_order": "none"}, "repeats": [{"of": "a calculation of field gradients", "report": ["Electric field gradients at Ir, by VASP in r²SCAN, for the crystal at rest. Vzz is the tensor's principal value of largest size, in 10²¹ V/m², and η its asymmetry. C_Q is the size of eQVzz/h, for ¹⁹¹Ir, which has spin 3/2 and Q = +816 mb. Every atom is held where it was in our DFT code's calculation of the field gradients.", "Ir: Vzz = −15.2 along b (towards a neighbouring Ga) and η = 0.43, so ¹⁹¹Ir has C_Q = 301 MHz and its NQR line at 155 MHz.", "Vzz at other sites: Y1 +0.11, Y2 +3.35, Ga1 +6.96, Ga2 −6.97, Ga3 +11.9, Ga4 +12.4.", "Spin–orbit coupling is left out, which can move the gradients at and beside Ir.", "The number of sites follows from the structure, which the repeat holds, so it isn't checked.", "In our repeats of about 150 crystals, VASP's gradients of over 10²¹ V/m² at Os to Hg differed in size from those of our DFT code by a median 19%, and were the larger four times in five."]}], "notes_on_the_results": {"notes": ["By Löwdin's projections in our DFT code, Ir's d orbitals hold 8.13 electrons, and dxy + dx²−y² − (dxz + dyz)/2 − dz² is +0.03, with z along the axis of Vzz. These counts move charge from anions to cations, so they compare only between sites with like neighbours, and to about 0.03 electron. A positive imbalance makes Vzz more positive, but uneven p orbitals, which aren't counted, often outweigh it.", "The gradient at Ir is less sure than the known error says.", "At Y1, Y2, Ga1, Ga2, Ga3 and Ga4, a coarser mesh of k-points may change the gradient by up to a quarter, or by 0.04 × 10²¹ V/m² where it is small."]}, "run_times": {"this_property": ["Our DFT code, r²SCAN single point with electric field gradients (12 atoms, 810 k-points): 1.8 min on 4 vCPUs (Intel Xeon).", "Our DFT code, r²SCAN single point with electric field gradients on a coarser k-mesh as a check (12 atoms, 480 k-points): 39 s on 4 vCPUs (Intel Xeon).", "Our DFT code, r²SCAN single point (12 atoms, 480 k-points): 19 s on 16 vCPUs (AMD EPYC).", "Together these used 15 vCPU-minutes."]}}